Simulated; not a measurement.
{"formula": "Ca8LaPd6", "space_group": "R-3", "property": "optical response and colour of a metal", "method": {"name": "r²SCAN", "program": "dft", "known_error": "In our tests on 21 metals, its reflectance near 633 nm missed the measured one by 4 percentage points in the median, but by 19 to 28 in copper, TiN and AuAl₂, and in an earlier test by 38 in VN."}, "notes": ["The spectrum is that of independent particles, without local fields or spin–orbit coupling. The free electrons' damping isn't calculated, but taken as 0.1 eV. The transitions between bands are smeared by 0.1 eV, and their lifetimes, which would smooth peaks and dips, are left out.", "A reflectance is a flat surface's at normal incidence, and the colour is that of its mirror reflection in daylight. They and ε are means over polarisations. The film is free-standing and has that mean ε, and the sunlight is AM1.5G. The sphere is far smaller than the wavelength, and a value for a range is a mean over photon energy.", "r²SCAN misplaces the f levels of La, so the transitions from or to them are unreliable.", "The lowest plasmon is taken as the first energy at which ε₁ rises through zero with an ε₂ under 2, or under 5 if that zero is sharp. The strongest peak of energy loss can lie far higher. Over 8 eV ε₁ often grazes zero, so the plasmon can be many eV wide, and another zero could have counted. Its energy hasn't been tested against measurement."], "values": {"unscreened_plasma_energy_of_free_electrons_eV": 2.5, "polarisation_of_plasmon_and_onset": "none, as they are those of the mean ε", "lowest_plasmon_eV": 9.46, "interband_onset_eV": null, "reflectance_percent": {"450 nm": 39, "550 nm": 52, "633 nm": 58, "650 nm": 58}, "permittivity_at_633_nm": {"ε1": -5.9, "ε2": 10}, "interband_ε2": {"0.5 eV": 61, "0.75 eV": 52, "1 eV": 40, "1.25 eV": 25, "1.5 eV": 13, "2 eV": 9.7, "3 eV": 6.8, "5 eV": 5.3}, "plasmonic_quality_−ε1/ε2_at_633_nm": 0.58, "colour_CIELAB": {"L*": 77, "a*": 1, "b*": 13, "C*": 13}, "sunlight_absorbed_by_an_opaque_piece_percent": 41, "daylight_through_a_10_nm_film_percent": 46, "width_of_hyperbolic_range_eV": 0.0, "absorption_of_a_small_sphere_in_water_um2_per_um3": {"400 to 700 nm": 33, "700 to 1350 nm": 7.0}, "mean_interband_ε2_from_800_to_2500_nm": 37}, "structure": {"cell": {"a": 8.633, "c": 18.393}, "sites": [["Ca", "6c", 0, 0, 0.3455], ["Ca", "18f", 0.0134, 0.3112, 0.2203], ["La", "3a", 0, 0, 0], ["Pd", "18f", 0.0018, 0.323, 0.0513]], "relaxed_in": "r²SCAN", "starting_structure": "a calculated one from the Alexandria database"}, "ground_state": {"method": "r²SCAN", "program": "dft", "energy_above_hull_meV_per_atom": 46, "magnetic_order": "none"}, "notes_on_the_results": {"notes": ["The free electrons' plasma energy is 2.50 eV (2.5 across c and 2.6 along c). The mean ε₁ first rises through zero at 4.31 eV, but with an ε₂ of 3.5 that is too damped to count as a plasmon. With such a loss a zero counts only if its width is under a fifth of its energy, and this one's width is 2.08 eV. The lowest zero that is sharp, or has little loss, is the plasmon at 9.46 eV.", "Up to 8 eV, the mean ε₂ of the transitions between bands has a local peak of 5.3 at 5.0 eV. It is already over 1 at 0.3 eV, the lowest energy that is looked at, so no onset is given. A clear window, in which it stays under 1 just above the plasmon, is looked for only where the plasmon lies under 5 eV.", "Between 0.5 and 5 eV, a small sphere of it in water absorbs with its most prominent peak at 3.88 eV, where its cross-section for each volume is 76 μm² per μm³ and ε is −1.6 + 4.1i for the polarisation that absorbs most. The sphere's plasmon needs ε₁ near −3.5 and a small ε₂.", "From 3.93 eV to 4.36 eV, ε₁ is negative for one polarisation and positive for another, and that is the widest of several such stretches. But to count as hyperbolic it has to be larger in size than ε₂ in both, and no such range is 0.05 eV wide. Within that stretch it comes nearest at 4.12 eV, where ε is −0.74 + 3.7i across c and 0.56 + 4.1i along c."]}, "run_times": {"this_property": ["r²SCAN single point with independent-particle optics (15 atoms, 162 k-points, 292 bands, k·p interpolation between the k-points): 1.9 min on 16 vCPUs (Intel Xeon)."]}}